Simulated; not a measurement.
{"formula": "Sn4Sb2P", "space_group": "R-3m", "property": "relaxed structure and formation energy", "method": {"name": "r²SCAN+rVV10", "program": "dft"}, "notes": ["A learned potential took the relaxation's first steps, and DFT finished it. No distortion of lower symmetry was looked for, except any that an order of spins or orbitals brings, so the crystal may be unstable against one.", "The values with spin–orbit coupling rest on a further run, with no atom moved. All the others leave it out.", "The hull is built from a list of measured and predicted phases of these elements, in the same method. Most of those were relaxed by a learned potential and then loosely by DFT, which in a few left the potential's cell as it was.", "The states at the Fermi level are averaged over about 0.1 eV.", "A label such as Sn1 counts that element's sites, in the structure's order.", "Our list of phases has no other structure of this formula, so none was compared."], "structure": {"cell": {"a": 4.212, "c": 36.912}, "sites": [["Sn", "6c", 0, 0, 0.1377], ["Sn", "6c", 0, 0, 0.2941], ["Sb", "6c", 0, 0, 0.4277], ["P", "3a", 0, 0, 0]], "relaxed_in": "r²SCAN+rVV10", "before_relaxation": {"source": "a calculated one, made by putting other elements into a structure from the Materials Project or the Crystallography Open Database and relaxing it with the learned potential PET-OMat", "space_group": "R-3m", "cell": {"a": 4.261, "c": 37.703}, "sites": [["Sn", "6c", 0, 0, 0.138], ["Sn", "6c", 0, 0, 0.2947], ["Sb", "6c", 0, 0, 0.4282], ["P", "3a", 0, 0, 0]]}}, "values": {"formation_energy_eV_per_atom": -0.003, "energy_above_hull_meV_per_atom": 24, "cohesive_energy_eV_per_atom": 3.29, "band_gap_eV": 0.0, "states_at_fermi_level_per_eV_per_atom": 0.3, "unenhanced_sommerfeld_coefficient_mJ_per_K2_per_mol_of_atoms": 0.71, "density_g_per_cm3": 6.58, "volume_Å3_per_atom": 27.0, "magnetic_order": "none", "formation_energy_with_spin_orbit_eV_per_atom": 0.003, "band_gap_with_spin_orbit_eV": 0.0, "states_at_fermi_level_with_spin_orbit_per_eV_per_atom": 0.31, "dimensions_of_bonding": 3, "is_polar": false, "nearest_neighbours_Å": {"Sn–P": 2.83, "Sn–Sb": 2.91}, "neighbours": {"Sn1": "3 Sb at 2.91 Å and 3 Sn at 3.24 Å", "Sn2": "3 P at 2.83 Å and 3 Sb at 3.17 Å", "Sb": "6 Sn (3 at 2.91 and 3 at 3.17 Å) [octahedron, angles 83 to 93°]", "P": "6 Sn at 2.83 Å [PSn₆ octahedron, angles 84 to 96°]"}, "lowest_mixture_of_other_formulas": [{"formula": "SnSb", "space_group": "C2/m", "share_of_atoms": 0.571, "formation_energy_eV_per_atom": -0.014, "structure_is_by_analogy": true}, {"formula": "SnP", "space_group": "P-3", "share_of_atoms": 0.286, "formation_energy_eV_per_atom": -0.064, "structure_is_from": "our own calculations"}, {"formula": "Sn", "share_of_atoms": 0.143}], "energy_above_that_mixture_meV_per_atom": 24}, "notes_on_the_results": {"notes": ["Through its 3 P, Sn2 shares edges with 3 Sn, and corners with 9 Sn (Sn–P–Sn 96 to 180°). That count leaves out Sb.", "The formation energy is relative to grey Sn, rhombohedral Sb and black P (measured enthalpies usually start from red P or else from white P, which lies higher).", "No moments survive from a start with parallel spins."], "on_the_method": {"known_error": "On compounds with a large volume per atom in our tests, it missed measured formation enthalpies by 0.06 eV per atom and volumes by 1.7% on average. Its competing phases and elements may have used any of our builds. Put on one zero, their energies agreed within 0.13 meV per atom in nine of ten, but about one magnetic run in fifty ended in another state."}}, "run_times": {"relaxation_and_ground_state": ["The learned potential PET-MAD, first guess at the structure, which DFT may not use (7 atoms): 13 s on 4 vCPUs (AMD EPYC).", "r²SCAN+rVV10 single point, 2 runs (7 atoms): 5 s (196 k-points, light settings) and 8 s (64 k-points, spin-polarised) on 4 vCPUs (Intel Xeon).", "r²SCAN+rVV10 single point (7 atoms, 196 k-points, spin-polarised, light settings): 3 s on 16 vCPUs (AMD EPYC).", "r²SCAN+rVV10 relaxation (7 atoms, 196 k-points, 6 steps): 10 s on 16 vCPUs (AMD EPYC).", "r²SCAN+rVV10 relaxation (7 atoms, 578 k-points, 6 steps): 21 s on 4 vCPUs (Intel Xeon 6975P-C).", "r²SCAN+rVV10 single point with band energies (7 atoms, 338 k-points, bands at 144 k-points): 17 s on 4 vCPUs (Intel Xeon 6975P-C).", "r²SCAN+rVV10 single point with density of states (7 atoms, 98 k-points, 784-point k-mesh for the density of states): 13 s on 4 vCPUs (Intel Xeon 6975P-C).", "r²SCAN+rVV10+SOC single point with density of states (7 atoms, 98 k-points, 784-point k-mesh for the density of states): 4 s on one H100 GPU.", "Together these used 8.6 vCPU-minutes and 4 s of an H100."]}}